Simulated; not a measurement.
{"molecule": "TeS", "what": "The cross section and rate for the ionisation of tellurium monosulfide by electrons, with its polarisability, in the gas", "formula": "STe", "about": "Each species is calculated as one molecule in vacuum, in its lowest form found. Molecules are chosen to fill series, and some have never been made.", "series": ["The ions of MS, in the gas"], "method": {"structure": "The lowest form found of the neutral, a triplet, from starts that the learned potential OrbMol-v2 proposed. It was relaxed in ωB97X-D3(BJ), in PySCF.", "cross_section": "The binary-encounter-Bethe (BEB) model of Kim and Rudd (Phys. Rev. A 50, 3954), a formula with no fitted constant, on the binding and kinetic energies of Hartree–Fock orbitals from PySCF 2.15.1. Those are in def2-TZVP. The level with the largest share (93%) of the orbital that ωB97X-D3(BJ)'s ion lacks is moved to ωB97M-V's vertical ionisation energy, as is any that lies above that, and the others keep Hartree–Fock's energies, which are often too deep. The rates depend strongly on those levels, so they're rougher than the peak. It's the total over all the ions that a collision gives, but leaves out excitation followed by autoionisation. Orbitals of like energies are listed together. Atoms beyond Ne have that basis uncontracted, and SBKJC core potentials, after Huo and Kim (Chem. Phys. Lett. 319, 576). Ionisation from those cores is left out.", "on_G₀W₀'s_levels": "The same sum, on ωB97X-D3(BJ)'s orbitals in that basis, with their binding energies from PySCF's G₀W₀ (density-fitted, by analytic continuation), and with no level moved. Each estimates a band of the photoelectron spectrum, without spin–orbit coupling, though beyond about 20 eV a real band often breaks up into satellites. Levels that DFT puts deeper than 40 eV only keep DFT's energies, and are marked so. A level's make-up is Löwdin's, in the free atoms' orbitals. Each spin has levels of its own, which only roughly stand for the ion's multiplets.", "dipole_and_polarisability": "ωB97M-V without its VV10 term, in PySCF, with all electrons in x2c-TZVPPall and diffuse functions. The polarisability is the electronic part alone, from the dipole in small static fields."}, "checks_against_measurements": ["On 13 measured peak cross sections of main-group molecules (etchants, CO2 and halides of Si, Ga, Ge and Sn), BEB on Hartree–Fock's levels is off by a mean of 1.54 Å² (20.6%), and it misses the limits that were set beforehand (20% in values, 50% in their differences, and 85% of those with the right sign). Its mean signed error is -9.8%, and its largest is 3.71 Å². Its differences between related molecules are 38% off, and 10 of the 11 that are clearly not zero have the right sign. On those 13, BEB on G₀W₀'s levels is off by 22.7%, and misses the limits too. On 7 more (alcohols, oxides of nitrogen and C2H2), which are too few to judge, the two are off by 12.5% and 20.6%, or 16.1% and 19.5% with a rough value for SiMe4.", "The rates, and the cross sections away from the peak, aren't checked.", "On 240 measured photoelectron bands up to 20 eV, of 50 small closed-shell molecules with no metal (matched in order), G₀W₀ is off by a mean of 0.24 eV (1.6%) and at most 1.0 eV, which passes the limit of 3% that was set beforehand. On 58 measured first bands of closed shells, many with heavy atoms, G₀W₀ is off by a mean of 0.15 eV (1.3%) and at most 0.5 eV, which passes the limit of 3% that was set beforehand. Radicals' aren't checked.", "On 16 measured polarisabilities (of hydrides, halides, three metallocenes and OsO4), ωB97M-V is off by a mean of 0.31 Å³ (3.6%), which passes the limit of 6% that was set beforehand, as do its trends. It had no case like this one, so this counts as unchecked."], "vertical_ionisation_energy_eV": {"ωB97M-V": 8.72, "PBE0-D3(BJ)": 8.78, "r²SCAN-D4": 8.78, "B2GP-PLYP-D3(BJ)": 8.53, "CCSD(T)": 8.5}, "Hartree–Fock_orbitals_[binding_eV,kinetic_eV,electrons]": [[9.3, 16.2, 2, "moved to the ionisation energy"], [9.8, 13.5, 2], [11.7, 16.3, 1], [12.5, 17.0, 1], [12.6, 14.9, 2], [18.2, 12.2, 1], [21.6, 12.0, 1], [25.5, 10.1, 1], [27.2, 10.2, 1]], "BEB_cross_section_Å²": {"10 eV": 0.396, "12 eV": 1.37, "15 eV": 3.14, "20 eV": 5.41, "30 eV": 7.87, "50 eV": 9.15, "70 eV": 8.93, "100 eV": 8.11, "200 eV": 5.83, "500 eV": 3.17, "1000 eV": 1.86}, "its_peak": {"eV": 53, "Å²": 9.17}, "BEB_rate_coefficient_for_Maxwellian_electrons_m³_per_s": {"kT = 2 eV": {"value": 6.5e-16, "with_the_methods'_highest_and_lowest_ionisation_energies": [6.4e-16, 7.2e-16]}, "kT = 3 eV": {"value": 4.2e-15, "with_the_methods'_highest_and_lowest_ionisation_energies": [4.1e-15, 4.4e-15]}, "kT = 5 eV": {"value": 2.1e-14, "with_the_methods'_highest_and_lowest_ionisation_energies": [2.1e-14, 2.2e-14]}, "kT = 10 eV": {"value": 8.6e-14, "with_the_methods'_highest_and_lowest_ionisation_energies": [8.6e-14, 8.8e-14]}}, "on_G₀W₀'s_levels": {"G₀W₀_levels_[binding_eV,kinetic_eV,electrons,make-up]": [[8.7, 16.5, 2, "58% Te 5p, 41% S 3p"], [10.2, 13.9, 2, "58% S 3p, 40% Te 5p"], [11.6, 14.7, 2, "58% S 3p, 41% Te 5p"], [11.6, 16.7, 1, "50% S 3p, 34% Te 5p"], [12.2, 17.1, 1, "52% S 3p, 34% Te 5p"], [17.2, 12.4, 1, "52% Te 5s, 32% S 3s"], [18.7, 12.4, 1, "54% Te 5s, 32% S 3s"], [22.3, 10.1, 1, "54% S 3s, 33% Te 5s"], [23.0, 10.1, 1, "55% S 3s, 34% Te 5s"]], "BEB_cross_section_Å²": {"10 eV": 0.332, "12 eV": 1.28, "15 eV": 3.18, "20 eV": 5.54, "30 eV": 8.23, "50 eV": 9.56, "70 eV": 9.32, "100 eV": 8.45, "200 eV": 6.07, "500 eV": 3.29, "1000 eV": 1.93}, "its_peak": {"eV": 53, "Å²": 9.57}, "BEB_rate_coefficient_for_Maxwellian_electrons_m³_per_s": {"kT = 2 eV": 6.3e-16, "kT = 3 eV": 4.1e-15, "kT = 5 eV": 2.2e-14, "kT = 10 eV": 8.9e-14}, "agreement": "Its first level, at 8.75 eV, is 2% below ωB97M-V's vertical ionisation energy without its spin–orbit shift. Its peak is 4% above that on Hartree–Fock's levels, and its rate at kT = 3 eV is 1% below theirs."}, "in_ωB97M-V": {"dipole_moment_D": 1.71, "mean_polarisability_Å³": 9.21}, "atoms_in_ωB97X-D3(BJ)_Å": "Te 0.000 0.000 0.000; S 1.632 -0.381 -1.422", "run_times": ["ωB97X-D3(BJ) relaxations of a neutral species, with its vibrations, and its single points in four functionals and with spin–orbit coupling, and its ions at that structure, its Hartree–Fock orbitals and its dipole in small fields, in PySCF (2 atoms): 109 s on 4 vCPUs (AMD EPYC).", "ωB97X-D3(BJ) single points of a neutral and its cation, with the neutral's Hartree–Fock orbitals and G0W0 levels, in PySCF (2 atoms): 27 s on 4 vCPUs (AMD EPYC)."]}